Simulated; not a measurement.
{"formula": "DyNi2B2", "space_group": "C2/c", "property": "surface energy and work function", "of": {"face": "(3 1 0)", "termination": "NiB2, with Dy at 0.14 Å beneath it as cut"}, "method": {"name": "r²SCAN on a slab", "program": "our DFT code", "known_error": "In our r²SCAN tests, work functions were 0.2 eV too low on average and up to 0.7 (37 faces of 16 crystals), and five elements' mean surface energies within 21% of measurement; compounds' are untested."}, "notes": ["The slab has no spin, so any moment that Ni would take up at the face is left out.", "The surface stress is rough: in our test on one face of a metal, it went from 0.8 to 1.9 N/m with the mesh and the thickness.", "The cut breaks 24.1 Dy–Ni (2.80 to 3.31 Å), 13.7 Dy–B (2.69 to 2.85 Å), 10.3 Ni–B (2.01 to 2.02 Å), 6.9 Ni–Ni (2.44 to 2.56 Å), 5.2 Dy–Dy (3.72 Å) and 1.7 B–B (1.76 Å) bonds per nm², for the two new faces together.", "The slab is bare and stoichiometric. A learned potential (PET-OMat) chose its cut and starting positions, from which r²SCAN relaxed it. A reconstruction may have been missed, and no other thickness was tried.", "The remaining notes are on the crystal's structure and ground state.", "Dy is calculated as trivalent, with its 4f electrons held in the core, so their moment and levels are left out. Its PAW file is pslibrary's, regenerated with an added f projector that was set by agreement with VASP."], "structure": {"cell": {"a": 8.361, "b": 5.254, "c": 6.798, "beta": 126.92}, "sites": [["Dy", "4e", 0, 0.1196, 0.25], ["Ni", "8f", 0.1253, 0.4054, 0.7002], ["B", "8f", 0.1707, 0.326, 0.0259]], "relaxed_in": "r²SCAN", "starting_structure": "a calculated one from the Materials Project", "slab": {"atoms": 60, "thickness_A": 12.3, "surface_cell": {"a": 6.8, "b": 8.92, "gamma": 73.7}}}, "values": {"surface_energy_J_per_m2": 2.18, "work_function_eV": 3.99, "tensile_surface_stress_averaged_over_directions_N_per_m": 2.2, "outer_atoms_move_out_from_slab_middle_A": {"B": -0.13, "Ni": -0.16}}, "ground_state": {"method": "r²SCAN", "program": "our DFT code", "energy_above_hull_meV_per_atom": 0, "magnetic_order_without_4f_moments": "none"}, "run_times": {"this_property": ["The learned potential PET-OMat, first guess at the structure, which DFT may not use (10 atoms): 10 s on 4 vCPUs (Intel Xeon).", "The learned potential PET-OMat, screening and relaxations of candidate slabs, 3 runs (at most 112 atoms): from 33 s (1 face) to 2.4 min (15 faces) on 16 vCPUs (Intel Xeon), summing to 3.6 min.", "Our DFT code, r²SCAN relaxation in a fixed cell, 3 runs (cell with vacuum): from 1.8 min (30 atoms, 48 k-points, 5 steps) to 3.7 min (60 atoms, 30 k-points, 8 steps) on 16 vCPUs (Intel Xeon), summing to 8.0 min.", "Our DFT code, r²SCAN single point, 6 runs: from 29 s (10 atoms, 1,584 k-points) to 2.6 min (70 atoms, 44 k-points, cell with vacuum) on 16 vCPUs (Intel Xeon), summing to 11 min.", "Together these used 6.0 vCPU-hours.", "These runs were for 3 cuts of its faces together."]}}